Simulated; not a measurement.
{"formula": "Ba3V2S8", "space_group": "R-3m", "property": "Seebeck coefficient against doping and temperature", "of": {"carriers": "holes"}, "method": {"name": "Boltzmann equation at a constant relaxation time, on HSE06's bands with spin–orbit coupling, as our own script fitted them to its levels and r²SCAN's", "program": "The DFT code and BoltzTraP2 26.3.1", "known_error": "In our only tests with gaps over 1 eV in r²SCAN, on three oxides and TiCoSb, whose gaps reach 2.2 eV, it fell short of all 14 measured coefficients, typically by a third. Our checks add no k-points between the lines that a note describes, so a value can occasionally be off by several times what they show, above all where many bands cross near an edge, as in a supercell."}, "notes": ["Each mass is that of one parabolic band with as many holes and the same conductivity or Seebeck coefficient.", "While one sign of carrier conducts, the coefficient depends on how the relaxation time changes with energy, and not on its length. The second set of values has scattering in proportion to the density of states, which in doped crystals missed measurements by more, nearly always falling short, and sometimes had the wrong sign.", "Doping only moves the Fermi level in the static crystal's bands, which is crude at 10²¹ per cm³. Phonon drag and polarons are left out, and whether the crystal can be so doped or so heated isn't calculated.", "The remaining notes are on the crystal's structure and ground state.", "The gap in r²SCAN+rVV10 is typically 20 to 30% too narrow, by our tests."], "caution": "Some of these results are doubtful; see the notes after them.", "values": {"net_doping_per_cm3": [1e+18, 1e+19, 1e+20, 1e+21], "seebeck_coefficient_microvolt_per_K": {"300 K": [515, 317, 127, 71], "600 K": [621, 424, 237, 117], "900 K": [701, 503, 311, 151]}, "seebeck_coefficient_with_scattering_by_density_of_states_microvolt_per_K": {"300 K": [498, 299, 93, 3], "600 K": [550, 352, 153, 17], "900 K": [605, 407, 211, 52]}, "seebeck_coefficient_by_axis_microvolt_per_K": {"a": {"300 K": [513, 315, 123, 61], "600 K": [608, 411, 223, 106], "900 K": [687, 489, 297, 143]}, "c": {"300 K": [null, null, 437, 115], "600 K": [826, 625, 412, 164], "900 K": [806, 607, 404, 183]}}, "conductivity_over_relaxation_time_1e18_per_ohm_m_s": {"300 K": [0.043, 0.43, 4.1, 26], "600 K": [0.035, 0.35, 3.3, 24], "900 K": [0.028, 0.28, 2.7, 22]}, "conductivity_over_relaxation_time_by_axis_1e18_per_ohm_m_s": {"a": {"300 K": [0.064, 0.64, 6.1, 31], "600 K": [0.05, 0.49, 4.6, 29], "900 K": [0.037, 0.37, 3.5, 26]}, "c": {"300 K": [null, null, 0.16, 15], "600 K": [0.0061, 0.062, 0.75, 14], "900 K": [0.0098, 0.099, 1.0, 13]}}, "fermi_level_below_the_valence_band_top_eV": {"300 K": [-0.1, -0.04, 0.05, 0.2], "600 K": [-0.25, -0.13, 0.0, 0.18], "900 K": [-0.44, -0.26, -0.08, 0.15]}, "conductivity_mass_in_electron_masses": {"300 K": [0.65, 0.65, 0.68, 1.1], "600 K": [0.8, 0.8, 0.85, 1.2], "900 K": [1.0, 1.0, 1.1, 1.3]}, "seebeck_mass_in_electron_masses": {"300 K": [1.2, 1.2, 1.0, 2.5], "600 K": [1.3, 1.3, 1.4, 2.2], "900 K": [1.7, 1.7, 1.7, 2.1]}, "highest_power_factor_over_relaxation_time_1e10_W_per_m_K2_s": {"300 K": 13, "600 K": 33, "900 K": 49}, "doping_at_that_power_factor_per_cm3": {"300 K": 1e+21, "600 K": 1e+21, "900 K": 1e+21}, "seebeck_coefficient_at_that_power_factor_microvolt_per_K": {"300 K": 71, "600 K": 117, "900 K": 151}, "with_a_coefficient_of_at_least_100_microvolt_per_K": {"highest_power_factor_over_relaxation_time_1e10_W_per_m_K2_s": {"300 K": 7.0}, "doping_at_that_power_factor_per_cm3": {"300 K": 6e+19}, "seebeck_coefficient_at_that_power_factor_microvolt_per_K": {"300 K": 165}}, "gap_of_these_bands_eV": 2.12}, "structure": {"cell": {"a": 6.659, "c": 26.192}, "sites": [["Ba", "3a", 0, 0, 0], ["Ba", "6c", 0, 0, 0.2096], ["V", "6c", 0, 0, 0.4077], ["S", "6c", 0, 0, 0.3265], ["S", "18h", 0.1613, 0.8387, 0.1043]], "relaxed_in": "r²SCAN+rVV10", "starting_structure": "a calculated one from the Open Quantum Materials Database"}, "ground_state": {"method": "r²SCAN+rVV10", "program": "dft", "energy_above_hull_meV_per_atom": 0, "magnetic_order": "none"}, "notes_on_the_results": {"notes": ["The bands are r²SCAN's, corrected by a fit to HSE06's own levels at 34 k-points. Near the edges the fit misses a point that is left out of it by about 7 meV, on average.", "The bands have a gap of 2.12 eV, against a gap of 1.48 eV in r²SCAN with spin–orbit coupling.", "Within 0.3 eV of their top, the valence bands have maxima at Γ (one valley), at the zone-boundary point k = (0, 0, 1.5) (one valley, 0.12 eV lower) and at the zone-boundary point k = (0, 0, 1.5) (one valley, 0.17 eV lower). Here k is in the reciprocal axes of the conventional cell. Valleys with a barrier of under 15 meV between them count as one. Where two bands cross, the interpolation can make the crossing look like a valley.", "The sums count the calculated bands' states within 1.2 eV of the band edges, with BoltzTraP2's limit on the Fermi function's argument (fd._FD_XMAX) set to 60. For the second set, our script finds the mean squared velocity at each energy in bins of 0.005 meV, on up to eight randomly shifted k-meshes.", "BoltzTraP2 interpolated the bands from 278 k-points that symmetry leaves distinct, and misses further points near the edges by about 1 meV. The crystal's lattice planes lie up to 8.7 Å apart, so each k-point near a band edge was put on a line of 16 across the zone, at right angles to those planes. As a check, the sums were repeated with lines of half as many, and with a Fourier series that is smoother from one line to the next, each time with other random shifts. That changes the given tables of Seebeck coefficients and conductivities by 4% or less, with a coefficient's size taken as at least 86 μV/K and at most 500. Any that it changes by over 5%, or doesn't give, is null, as is an axis's coefficient wherever its conductivity is. So is any mass or power factor that rests on one, or itself changes by over 10%, or whose best doping isn't settled. The values along an axis are null wherever it conducts under 2% as well as the best, since the fit's errors of a few meV can exceed the bands' own dispersion along it.", "The values without an axis are for grains of all orientations side by side. It can conduct under 5% as well along c as it does at best, so the coefficient there is of little use.", "The highest power factor is sought among the dopings of 10¹⁷ to 10²¹ per cm³ that give the coefficient the carriers' own sign, and leave the Fermi level within 0.5 eV of the gap. At 300, 600 and 900 K it is still rising at one of those limits. At 300 K its coefficient is under 100 μV/K in size, so the carriers' own conduction of heat would leave a poor thermoelectric."]}, "run_times": {"this_property": ["r²SCAN single point, 2 runs (13 atoms): 4 s (36 k-points) and 9 s (196 k-points) on 4 vCPUs (AMD EPYC).", "r²SCAN single point with band energies, 3 runs (13 atoms, 36 k-points): from 6 s (bands at 11 k-points) to 10 s (bands at 38 k-points) on 4 vCPUs (AMD EPYC), summing to 26 s.", "r²SCAN+SOC single point with band energies, 5 runs (13 atoms, 36 k-points): from 9 s (bands at 4 k-points) to 47 s (bands at 106 k-points) on 16 vCPUs (AMD EPYC), summing to 97 s.", "Gaussian-process model of a hybrid's correction to the bands, 3 runs: 1 s each on 4 vCPUs (AMD EPYC), summing to 3 s.", "HSE06+SOC single point with band energies, 2 runs (13 atoms, 16 k-points, light settings): 2.3 min (bands at 12 k-points) and 4.7 min (bands at 18 k-points) on 16 vCPUs (AMD EPYC).", "r²SCAN+SOC single point with band energies, 2 runs (13 atoms, 36 k-points, bands at 85 k-points): 33 to 35 s each on 16 vCPUs (Intel Xeon).", "BoltzTraP2, band interpolation and Boltzmann transport, 3 runs (13 atoms, 14 bands): from 13 s (278 irreducible k-points) to 15 s (154 irreducible k-points) on 4 vCPUs (AMD EPYC), summing to 42 s.", "BoltzTraP2, band interpolation and search for valleys (13 atoms, 14 bands, 114 irreducible k-points): 3 s on 4 vCPUs (AMD EPYC).", "Together these used 2.7 vCPU-hours."]}}